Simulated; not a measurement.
{"formula": "Mn2ZrNbO8", "space_group": "Cmmm", "property": "magnetic moments under pressure", "method": {"name": "r²SCAN+U (U = 1.7 eV on Mn), from cells of slightly less and more volume with the shape and atoms relaxed, at 0 K", "program": "dft", "known_error": "In our tests of r²SCAN on three strongly magnetic metals, the net moment's fall with pressure was within 12% of the measured one in two of them, but three times too small in YFe₂, and in 29 crystals whose d ln m/d ln V was 1 or more, another meta-GGA found no magnetic order in half, and typically differed by a factor of two in the rest."}, "notes": ["The remaining notes are on the crystal's structure and ground state.", "r²SCAN+U can choose the wrong magnetic order, or give one to a crystal that really has none."], "caution": "The crystal's structure or ground state is in some doubt; see the notes after the results.", "values": {"log_moment_slope_with_log_volume": 0.62, "hydrostatic_bulk_modulus_GPa": 193}, "structure": {"cell": {"a": 6.557, "b": 6.653, "c": 6.107}, "sites": [["Mn", "4k", 0, 0, 0.2511], ["Zr", "2b", 0.5, 0, 0], ["Nb", "2c", 0.5, 0, 0.5], ["O", "4g", 0.1815, 0, 0], ["O", "4h", 0.1901, 0, 0.5], ["O", "8n", 0, 0.3016, 0.2616]], "relaxed_in": "r²SCAN+U (U = 1.7 eV on Mn)", "starting_structure": "a calculated one from the Alexandria database"}, "ground_state": {"method": "r²SCAN+U", "program": "dft", "energy_above_hull_meV_per_atom": 86, "magnetic_order": "antiferromagnetic"}, "notes_on_the_results": {"notes": ["With 2% less and more volume (steps of 0.02 in ln V), and the shape and atoms relaxed, in the same magnetic order, the pressure changes by +4.07 and −3.65 GPa, which is a bulk modulus of 193 GPa. Each 1% of volume changes a by 0.34%, b by 0.46% and c by 0.20%.", "The integral of the spin density's size, which is 0.64 μB per atom, changes by −1.23% when squeezed and by +1.24% when stretched, so d ln m/d ln V is 0.62.", "The remaining notes are on the crystal's structure and ground state.", "The ground state's Fermi level lies about 0.7 eV above a gap of about 0.5 eV, with 1 electron between them for every 12 atoms.", "The crystal comes out as a metal with its U, which suits insulators: a U favours moments, and an order of charges or orbitals that would open a gap can be missed."]}, "run_times": {"this_property": ["r²SCAN+U relaxation in a fixed cell, 6 runs (12 atoms, 640 k-points, spin-polarised): from 29 s (1 step) to 53 s (5 steps) on 16 vCPUs (AMD EPYC), summing to 4.3 min."]}}